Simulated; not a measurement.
{"formula": "MnFeSiO4", "space_group": "Pnma", "property": "refractive index and optical absorption", "method": {"name": "r²SCAN+U by independent particles, moved to HSE06's gap, without excitons, local fields, phonons or spin–orbit coupling", "program": "dft", "known_error": "We have no test on magnets, and in our tests on 54 other crystals with direct gaps over 1.2 eV, it missed the refractive index measured below the gap by 3% on average."}, "notes": ["In a magnet one shift for all transitions is crude, and those within an ion's own shell, which colour many such crystals, are missing.", "The onsets share the error of HSE06's gap. In our tests on 44 magnetic insulators of 3d metals, HSE06 missed the measured gap, mostly an edge of absorption, by 0.7 eV on average, and was usually too wide.", "The remaining notes are on the crystal's structure and ground state.", "In our tests on oxides, the gap in r²SCAN with a U missed measured ones by 0.5 eV on average, and was about as often too wide as too narrow.", "r²SCAN+U can choose the wrong magnetic order, or give one to a crystal that really has none."], "structure": {"cell": {"a": 10.641, "b": 6.154, "c": 4.861}, "sites": [["Mn", "4c", 0.2202, 0.25, 0.4914], ["Fe", "4a", 0, 0, 0], ["Si", "4c", 0.4062, 0.25, 0.9271], ["O", "4c", 0.0478, 0.25, 0.7141], ["O", "4c", 0.4111, 0.25, 0.2622], ["O", "8d", 0.1617, 0.5383, 0.2879]], "relaxed_in": "r²SCAN+U (U = 1.7 eV on Mn and 2.5 eV on Fe)", "starting_structure": "a calculated one from the Open Quantum Materials Database"}, "values": {"refractive_index_at_long_wavelengths": 1.81, "electronic_permittivity": 3.27, "refractive_index_at_589_nm": 1.84, "refractive_index_at_589_nm_by_polarisation": {"along a": 1.82, "along b": 1.85, "along c": 1.84}, "birefringence_at_long_wavelengths": 0.026, "birefringence_at_589_nm": 0.028, "abbe_number": 39, "onset_of_direct_absorption_at_1_per_μm_eV": 3.85, "onset_above_band_gap_eV": 0.56, "onset_of_direct_absorption_at_10_per_μm_eV": 5.95, "direct_absorption_at_589_nm_per_μm": 0, "efficiency_of_an_ideal_solar_cell_0.5_μm_thick_by_direct_absorption_percent": 0.3}, "measured": ["Measured: refractive index 1.85 (olivine, at 589 nm, greatest principal value).", "Measured: refractive index 1.84 (olivine, at 589 nm, middle principal value).", "Measured: refractive index 1.8 (olivine, at 589 nm, least principal value)."], "ground_state": {"method": "r²SCAN+U", "program": "dft", "energy_above_hull_meV_per_atom": 0, "magnetic_order": "antiferromagnetic"}, "notes_on_the_results": {"notes": ["Every transition is moved up by 0.63 eV, which makes the least direct gap 3.29 eV, as in HSE06. That is also its band gap.", "The transition across r²SCAN+U's least direct gap, at Γ, is forbidden or nearly so: its Kane energy 2|p|²/m is under 0.01 eV. The first transition at that point whose mean Kane energy is 1 eV or more lies 2.97 eV higher.", "Direct absorption that is under 1 per μm, but can still matter in a thick piece, begins at the least direct gap of 3.29 eV.", "Some polarisation reaches 1 per μm at 3.77 eV, and at 3.89 eV all of them do, a spread of 0.12 eV. By axis, it is first reached at 3.87 eV along a, 3.77 eV along b and 3.89 eV along c.", "Up to 10 eV, the mean ε₂, smoothed by 0.1 eV, has a peak of 3.2 at 9.0 eV."]}, "run_times": {"this_property": ["HSE06 single point with band energies (28 atoms, 30 k-points, bands at 7 k-points, spin-polarised): 2.9 min on 16 vCPUs (Intel Xeon).", "r²SCAN+U single point with independent-particle optics (28 atoms, 120 k-points, 60-point k-mesh for the optics, 232 bands, k·p interpolation between the k-points, spin-polarised): 4.7 min on 16 vCPUs (Intel Xeon).", "r²SCAN+U single point with independent-particle optics (28 atoms, 120 k-points, 1 k-point for the optics, 82 empty bands, spin-polarised): 2.0 min on 16 vCPUs (Intel Xeon).", "Together these used 2.6 vCPU-hours."]}}